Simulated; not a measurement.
{"series": "interstitial O in a stack of amorphous Al₂O₃ on bixbyite In₂O₃(001), by its depth at interface 2, bixbyite In₂O₃(001) over amorphous Al₂O₃", "what_changes": "its depth, and with it the local bonds and strain, and the potential of any built-in field, which in a glass is an accident of this small cell", "about": "These values are gathered from the members' own records, and the series may have further members that aren't given here. A pair of members is compared in the methods that have both. The methods disagree on it if two put it in opposite orders, each by more than any stated margin, and it's otherwise too close to tell if one is within that margin. Signs are counted likewise. A percentage is null where the mean size is within the margin. Agreement between methods doesn't show that they're right.", "quantities": [{"quantity": "the formation energy of charge 0, in eV, with atoms exchanged with their elements"}, {"quantity": "the level 0/−1, in eV over the valence edge of bixbyite In₂O₃", "methods_and_checks": ["Plane-wave PAW DFT, with waves that fade out about a cutoff of 510 eV and end at 561, the one k-point (¼, ¼, ¼) and 0.01 eV of Gaussian smearing. The meta-GGA r²SCAN and the screened hybrid HSE06 each relaxed all the atoms, at a fixed lattice. Each cell is a periodic stack of 200 to 350 atoms or so, and a charge's images are corrected for in a model of layered dielectrics. Each charge has the lowest form that a search found near that site with the charge kept at the defect. Where a level lies outside the stack's gap, one of its charges is only metastable, and may lie several eV over a form that gives its carrier to the bands. A layer's band edges are calculated apart, in the same functional on a k-mesh, and lined up by the potential at its inner atoms. They are the bulk material's, and lack a thin layer's confinement, though a monolayer's are those of the lone sheet. A crystal's have r²SCAN's shift from spin–orbit coupling, which nothing else has, and a glass's lie in the tails of its bands. Against 10 measured levels of dangling bonds at Si and SiC under SiO₂, HSE06 was 0.58 eV off on average (28% of the gap). That failed our check, as it did no better between like cases than predicting no change. On Si its +1/0 levels were on average 0.31 eV too low (28%), and its 0/−1 levels 0.13 eV too high (12%). On SiC those of a C adatom over a second-layer C, which may not be the measured centre, were 2.01 eV too high (62%). Against 46 measured levels of main-group defects in bulk crystals, placed in the middle of such stacks' channels, HSE06 gave a value for 43, and was 0.13 eV off on average (7% of the gap). That missed our marks, but beat predicting no change between like cases. Against 24 measured levels of transition metals placed likewise, HSE06 was 0.18 eV off on average (13% of the gap). That passed our check. Against 9 measured levels in insulators, which are less surely assigned, HSE06 gave a value for 7, and was 0.54 eV off on average (8% of the insulator's calculated gap), mostly too low. That missed our marks, but beat predicting no change between like cases. Against 36 measured valence offsets at insulators, HSE06 was 0.73 eV off on average (36% of their size), mostly too low. That missed our marks, but beat predicting no change between like cases. HSE06's isotropic hyperfine couplings were a median of 22% from 9 measured ones. That missed our marks, but beat predicting no change between like cases. On amorphous Al₂O₃ on bixbyite In₂O₃(001): The disorder of so small a cell leaves a built-in field of about 0.5 V/nm in the film, in HSE06, which shifts its levels with depth."], "members": [{"member": "in charge 0, 5.0 Å into the amorphous Al₂O₃ from interface 1, bixbyite In₂O₃(001) under amorphous Al₂O₃; in charge −1, 4.5 Å into the amorphous Al₂O₃ from interface 2, bixbyite In₂O₃(001) over amorphous Al₂O₃ (started beside O222)", "note": "In HSE06 these two charges are never the lowest together. Its own record counts from the other face of bixbyite In₂O₃, whose edge differs by +0.16 eV in HSE06.", "HSE06": 2.77, "HISS": 3.33, "TASK": 1.54, "r²SCAN": 1.71}, {"member": "in charge 0, 2.7 Å into the amorphous Al₂O₃ from interface 2, bixbyite In₂O₃(001) over amorphous Al₂O₃; in charge −1, 4.5 Å into the amorphous Al₂O₃ from interface 2, bixbyite In₂O₃(001) over amorphous Al₂O₃ (started beside O167)", "note": "In HSE06 these two charges are never the lowest together. In HSE06's charge −1 and −2 the added atom has displaced one of the stack's own, which leaves O186 as the interstitial. A cell of twice the area moves HSE06's energy of charge +2 by +0.19 eV and −2 by +0.18 eV, so the values aren't converged to better than that.", "HSE06": 2.86, "HISS": 3.5, "TASK": 1.81, "r²SCAN": 1.85}, {"member": "in charge 0, 2.7 Å into the amorphous Al₂O₃ from interface 2, bixbyite In₂O₃(001) over amorphous Al₂O₃; in charge −1, 4.4 Å into the amorphous Al₂O₃ from interface 2, bixbyite In₂O₃(001) over amorphous Al₂O₃ (started beside O111)", "note": "In HSE06 these two charges are never the lowest together. In HSE06 these atoms have left their sites in the clean stack, by up to 2.2 Å: in charge −2, Al154. The energies and levels of such a charge include that rearrangement. In HSE06's charge −1 the added atom has displaced one of the stack's own, which leaves O186 as the interstitial. The place given is that one's, but the near atoms are centred on the added atom. In HSE06's charge −2 the added atom has pushed one of the stack's own over 2 Å away. The place given is the added atom's, and the trap may lie several Å from it. A cell of twice the area moves HSE06's energy of charge +2 by +0.18 eV, so the values aren't converged to better than that. In a cell of twice the area, charge −1 and −2 relaxed to other bonds, which is part of its change there.", "HSE06": 2.83, "HISS": 3.46, "TASK": 1.66, "r²SCAN": 1.78}, {"member": "in charge 0, 0.4 Å into the amorphous Al₂O₃ from interface 2, bixbyite In₂O₃(001) over amorphous Al₂O₃; in charge −1, 3.4 Å into the amorphous Al₂O₃ from interface 2, bixbyite In₂O₃(001) over amorphous Al₂O₃ (started beside O177)", "note": "In HSE06 these two charges are never the lowest together. In HSE06's charge +1 and 0 the added atom has displaced one of the stack's own, which leaves O177 or O111 as the interstitial. In HSE06's charge +2 and −1 the added atom has pushed one of the stack's own over 2 Å away. The place given is the added atom's, and the trap may lie several Å from it. ", "HSE06": 2.55, "HISS": 3.04, "TASK": 1.66, "r²SCAN": 1.55}, {"member": "in charge 0, 0.0 Å into the amorphous Al₂O₃ from interface 2, bixbyite In₂O₃(001) over amorphous Al₂O₃; in charge −1, 2.4 Å into the bixbyite In₂O₃ from interface 2, bixbyite In₂O₃(001) over amorphous Al₂O₃ (started beside O94)", "note": "In HSE06 these two charges are never the lowest together. A cell of twice the area moves HSE06's energy of charge +2 by +0.16 eV, so the values aren't converged to better than that.", "HSE06": 3.16, "HISS": 3.72, "TASK": 2.19, "r²SCAN": 2.13}, {"member": "in charge 0, 0.0 Å into the amorphous Al₂O₃ from interface 2, bixbyite In₂O₃(001) over amorphous Al₂O₃; in charge −1, 2.6 Å into the bixbyite In₂O₃ from interface 2, bixbyite In₂O₃(001) over amorphous Al₂O₃ (started beside O220)", "note": "In HSE06 these two charges are never the lowest together. In charge +2 the atoms ended in different forms in HSE06 and r²SCAN, so part of their difference is one of structure. In HSE06's charge −1 and −2 the added atom has pushed one of the stack's own over 2 Å away. The place given is the added atom's, and the trap may lie several Å from it. A cell of twice the area moves HSE06's energy of charge +2 by +0.26 eV, so the values aren't converged to better than that.", "HSE06": 3.1, "HISS": 3.71, "TASK": 1.97, "r²SCAN": 2.01}, {"member": "in charge 0, 7.5 Å into the bixbyite In₂O₃ from interface 1, bixbyite In₂O₃(001) under amorphous Al₂O₃; in charge −1, 2.5 Å into the bixbyite In₂O₃ from interface 2, bixbyite In₂O₃(001) over amorphous Al₂O₃ (started beside O57)", "note": "In HSE06 these two charges are never the lowest together. In HSE06's charge −1 and −2 the added atom has displaced one of the stack's own, which leaves O78 as the interstitial. A cell of twice the area moves HSE06's energy of charge +2 by +0.22 eV, so the values aren't converged to better than that.", "HSE06": 2.88, "HISS": 3.52, "TASK": 1.94, "r²SCAN": 1.81}], "agreement": {"margin": 0.05, "HISS against HSE06": {"on_each_member's_sign": {"agree": 7, "disagree": 0}, "on_each_pair's_order": {"agree": 17, "disagree": 0, "too_close_to_tell": 4}, "mean_difference": 0.59, "mean_absolute_difference_as_percent_of_the_mean_size": 20.5, "mean_absolute_difference_in_changes_between_members_as_percent_of_their_mean_size": 26.8}, "TASK against HSE06": {"on_each_member's_sign": {"agree": 7, "disagree": 0}, "on_each_pair's_order": {"agree": 15, "disagree": 1, "too_close_to_tell": 5}, "mean_difference": -1.05, "mean_absolute_difference_as_percent_of_the_mean_size": 36.6, "mean_absolute_difference_in_changes_between_members_as_percent_of_their_mean_size": 64.6}, "r²SCAN against HSE06": {"on_each_member's_sign": {"agree": 7, "disagree": 0}, "on_each_pair's_order": {"agree": 18, "disagree": 0, "too_close_to_tell": 3}, "mean_difference": -1.04, "mean_absolute_difference_as_percent_of_the_mean_size": 36.3, "mean_absolute_difference_in_changes_between_members_as_percent_of_their_mean_size": 16.5}}}, {"quantity": "the level 0/−2, in eV over the valence edge of bixbyite In₂O₃", "methods_and_checks": ["Plane-wave PAW DFT, with waves that fade out about a cutoff of 510 eV and end at 561, the one k-point (¼, ¼, ¼) and 0.01 eV of Gaussian smearing. The meta-GGA r²SCAN and the screened hybrid HSE06 each relaxed all the atoms, at a fixed lattice. Each cell is a periodic stack of 200 to 350 atoms or so, and a charge's images are corrected for in a model of layered dielectrics. Each charge has the lowest form that a search found near that site with the charge kept at the defect. Where a level lies outside the stack's gap, one of its charges is only metastable, and may lie several eV over a form that gives its carrier to the bands. A layer's band edges are calculated apart, in the same functional on a k-mesh, and lined up by the potential at its inner atoms. They are the bulk material's, and lack a thin layer's confinement, though a monolayer's are those of the lone sheet. A crystal's have r²SCAN's shift from spin–orbit coupling, which nothing else has, and a glass's lie in the tails of its bands. Against 10 measured levels of dangling bonds at Si and SiC under SiO₂, HSE06 was 0.58 eV off on average (28% of the gap). That failed our check, as it did no better between like cases than predicting no change. On Si its +1/0 levels were on average 0.31 eV too low (28%), and its 0/−1 levels 0.13 eV too high (12%). On SiC those of a C adatom over a second-layer C, which may not be the measured centre, were 2.01 eV too high (62%). Against 46 measured levels of main-group defects in bulk crystals, placed in the middle of such stacks' channels, HSE06 gave a value for 43, and was 0.13 eV off on average (7% of the gap). That missed our marks, but beat predicting no change between like cases. Against 24 measured levels of transition metals placed likewise, HSE06 was 0.18 eV off on average (13% of the gap). That passed our check. Against 9 measured levels in insulators, which are less surely assigned, HSE06 gave a value for 7, and was 0.54 eV off on average (8% of the insulator's calculated gap), mostly too low. That missed our marks, but beat predicting no change between like cases. Against 36 measured valence offsets at insulators, HSE06 was 0.73 eV off on average (36% of their size), mostly too low. That missed our marks, but beat predicting no change between like cases. HSE06's isotropic hyperfine couplings were a median of 22% from 9 measured ones. That missed our marks, but beat predicting no change between like cases. On amorphous Al₂O₃ on bixbyite In₂O₃(001): The disorder of so small a cell leaves a built-in field of about 0.5 V/nm in the film, in HSE06, which shifts its levels with depth."], "members": [{"member": "in charge 0, 5.0 Å into the amorphous Al₂O₃ from interface 1, bixbyite In₂O₃(001) under amorphous Al₂O₃; in charge −2, 4.4 Å into the amorphous Al₂O₃ from interface 2, bixbyite In₂O₃(001) over amorphous Al₂O₃ (started beside O222)", "note": "Its own record counts from the other face of bixbyite In₂O₃, whose edge differs by +0.16 eV in HSE06.", "HSE06": 2.51, "TASK": 1.69, "r²SCAN": 1.72}, {"member": "in charge 0, 2.7 Å into the amorphous Al₂O₃ from interface 2, bixbyite In₂O₃(001) over amorphous Al₂O₃; in charge −2, 4.9 Å into the amorphous Al₂O₃ from interface 2, bixbyite In₂O₃(001) over amorphous Al₂O₃ (started beside O167)", "note": "In HSE06's charge −1 and −2 the added atom has displaced one of the stack's own, which leaves O186 as the interstitial. A cell of twice the area moves HSE06's energy of charge +2 by +0.19 eV and −2 by +0.18 eV, so the values aren't converged to better than that.", "HSE06": 2.75, "HISS": 3.33, "TASK": 1.85, "r²SCAN": 1.91}, {"member": "in charge 0, 2.7 Å into the amorphous Al₂O₃ from interface 2, bixbyite In₂O₃(001) over amorphous Al₂O₃; in charge −2, 0.6 Å into the amorphous Al₂O₃ from interface 2, bixbyite In₂O₃(001) over amorphous Al₂O₃ (started beside O111)", "note": "In HSE06 these atoms have left their sites in the clean stack, by up to 2.2 Å: in charge −2, Al154. The energies and levels of such a charge include that rearrangement. In HSE06's charge −1 the added atom has displaced one of the stack's own, which leaves O186 as the interstitial. The place given is that one's, but the near atoms are centred on the added atom. In HSE06's charge −2 the added atom has pushed one of the stack's own over 2 Å away. The place given is the added atom's, and the trap may lie several Å from it. A cell of twice the area moves HSE06's energy of charge +2 by +0.18 eV, so the values aren't converged to better than that. In a cell of twice the area, charge −1 and −2 relaxed to other bonds, which is part of its change there.", "HSE06": 2.64, "HISS": 3.09, "TASK": 2.02, "r²SCAN": 1.83}, {"member": "in charge 0, 0.4 Å into the amorphous Al₂O₃ from interface 2, bixbyite In₂O₃(001) over amorphous Al₂O₃; in charge −2, 2.3 Å into the amorphous Al₂O₃ from interface 2, bixbyite In₂O₃(001) over amorphous Al₂O₃ (started beside O177)", "note": "In HSE06's charge +1 and 0 the added atom has displaced one of the stack's own, which leaves O177 or O111 as the interstitial. In HSE06's charge +2 and −1 the added atom has pushed one of the stack's own over 2 Å away. The place given is the added atom's, and the trap may lie several Å from it. ", "HSE06": 2.44, "TASK": 1.63, "r²SCAN": 1.64}, {"member": "in charge 0, 0.0 Å into the amorphous Al₂O₃ from interface 2, bixbyite In₂O₃(001) over amorphous Al₂O₃; in charge −2, 2.5 Å into the bixbyite In₂O₃ from interface 2, bixbyite In₂O₃(001) over amorphous Al₂O₃ (started beside O94)", "note": "A cell of twice the area moves HSE06's energy of charge +2 by +0.16 eV, so the values aren't converged to better than that.", "HSE06": 2.66, "HISS": 3.15, "TASK": 1.93, "r²SCAN": 1.85}, {"member": "in charge 0, 0.0 Å into the amorphous Al₂O₃ from interface 2, bixbyite In₂O₃(001) over amorphous Al₂O₃; in charge −2, 2.6 Å into the bixbyite In₂O₃ from interface 2, bixbyite In₂O₃(001) over amorphous Al₂O₃ (started beside O220)", "note": "In charge +2 the atoms ended in different forms in HSE06 and r²SCAN, so part of their difference is one of structure. In HSE06's charge −1 and −2 the added atom has pushed one of the stack's own over 2 Å away. The place given is the added atom's, and the trap may lie several Å from it. A cell of twice the area moves HSE06's energy of charge +2 by +0.26 eV, so the values aren't converged to better than that.", "HSE06": 2.63, "HISS": 3.14, "TASK": 1.84, "r²SCAN": 1.8}, {"member": "in charge 0, 7.5 Å into the bixbyite In₂O₃ from interface 1, bixbyite In₂O₃(001) under amorphous Al₂O₃; in charge −2, 2.6 Å into the bixbyite In₂O₃ from interface 2, bixbyite In₂O₃(001) over amorphous Al₂O₃ (started beside O57)", "note": "In HSE06's charge −1 and −2 the added atom has displaced one of the stack's own, which leaves O78 as the interstitial. A cell of twice the area moves HSE06's energy of charge +2 by +0.22 eV, so the values aren't converged to better than that.", "HSE06": 2.42, "HISS": 2.96, "TASK": 1.66, "r²SCAN": 1.59}]}, {"quantity": "the formation energy of charge −2, in eV, with atoms exchanged with their elements and the Fermi level at the valence edge of bixbyite In₂O₃"}, {"quantity": "the level −1/−2, in eV over the valence edge of bixbyite In₂O₃", "methods_and_checks": ["Plane-wave PAW DFT, with waves that fade out about a cutoff of 510 eV and end at 561, the one k-point (¼, ¼, ¼) and 0.01 eV of Gaussian smearing. The meta-GGA r²SCAN and the screened hybrid HSE06 each relaxed all the atoms, at a fixed lattice. Each cell is a periodic stack of 200 to 350 atoms or so, and a charge's images are corrected for in a model of layered dielectrics. Each charge has the lowest form that a search found near that site with the charge kept at the defect. Where a level lies outside the stack's gap, one of its charges is only metastable, and may lie several eV over a form that gives its carrier to the bands. A layer's band edges are calculated apart, in the same functional on a k-mesh, and lined up by the potential at its inner atoms. They are the bulk material's, and lack a thin layer's confinement, though a monolayer's are those of the lone sheet. A crystal's have r²SCAN's shift from spin–orbit coupling, which nothing else has, and a glass's lie in the tails of its bands. Against 10 measured levels of dangling bonds at Si and SiC under SiO₂, HSE06 was 0.58 eV off on average (28% of the gap). That failed our check, as it did no better between like cases than predicting no change. On Si its +1/0 levels were on average 0.31 eV too low (28%), and its 0/−1 levels 0.13 eV too high (12%). On SiC those of a C adatom over a second-layer C, which may not be the measured centre, were 2.01 eV too high (62%). Against 46 measured levels of main-group defects in bulk crystals, placed in the middle of such stacks' channels, HSE06 gave a value for 43, and was 0.13 eV off on average (7% of the gap). That missed our marks, but beat predicting no change between like cases. Against 24 measured levels of transition metals placed likewise, HSE06 was 0.18 eV off on average (13% of the gap). That passed our check. Against 9 measured levels in insulators, which are less surely assigned, HSE06 gave a value for 7, and was 0.54 eV off on average (8% of the insulator's calculated gap), mostly too low. That missed our marks, but beat predicting no change between like cases. Against 36 measured valence offsets at insulators, HSE06 was 0.73 eV off on average (36% of their size), mostly too low. That missed our marks, but beat predicting no change between like cases. HSE06's isotropic hyperfine couplings were a median of 22% from 9 measured ones. That missed our marks, but beat predicting no change between like cases. On amorphous Al₂O₃ on bixbyite In₂O₃(001): The disorder of so small a cell leaves a built-in field of about 0.5 V/nm in the film, in HSE06, which shifts its levels with depth."], "members": [{"member": "in charge −1, 4.5 Å into the amorphous Al₂O₃ from interface 2, bixbyite In₂O₃(001) over amorphous Al₂O₃; in charge −2, 4.9 Å into the amorphous Al₂O₃ from interface 2, bixbyite In₂O₃(001) over amorphous Al₂O₃ (started beside O167)", "note": "In HSE06 these two charges are never the lowest together. In HSE06's charge −1 and −2 the added atom has displaced one of the stack's own, which leaves O186 as the interstitial. A cell of twice the area moves HSE06's energy of charge +2 by +0.19 eV and −2 by +0.18 eV, so the values aren't converged to better than that.", "HSE06": 2.64, "HISS": 3.16, "TASK": 1.9, "r²SCAN": 1.98}, {"member": "in charge −1, 4.5 Å into the amorphous Al₂O₃ from interface 2, bixbyite In₂O₃(001) over amorphous Al₂O₃; in charge −2, 4.4 Å into the amorphous Al₂O₃ from interface 2, bixbyite In₂O₃(001) over amorphous Al₂O₃ (started beside O222)", "note": "In HSE06 these two charges are never the lowest together. Its own record counts from the other face of bixbyite In₂O₃, whose edge differs by +0.16 eV in HSE06.", "HSE06": 2.25, "HISS": 2.69, "TASK": 1.85, "r²SCAN": 1.72}, {"member": "in charge −1, 3.4 Å into the amorphous Al₂O₃ from interface 2, bixbyite In₂O₃(001) over amorphous Al₂O₃; in charge −2, 2.3 Å into the amorphous Al₂O₃ from interface 2, bixbyite In₂O₃(001) over amorphous Al₂O₃ (started beside O177)", "note": "In HSE06 these two charges are never the lowest together. In HSE06's charge +1 and 0 the added atom has displaced one of the stack's own, which leaves O177 or O111 as the interstitial. In HSE06's charge +2 and −1 the added atom has pushed one of the stack's own over 2 Å away. The place given is the added atom's, and the trap may lie several Å from it. ", "TASK": 1.61}, {"member": "in charge −1, 4.4 Å into the amorphous Al₂O₃ from interface 2, bixbyite In₂O₃(001) over amorphous Al₂O₃; in charge −2, 0.6 Å into the amorphous Al₂O₃ from interface 2, bixbyite In₂O₃(001) over amorphous Al₂O₃ (started beside O111)", "note": "In HSE06 these two charges are never the lowest together. In HSE06 these atoms have left their sites in the clean stack, by up to 2.2 Å: in charge −2, Al154. The energies and levels of such a charge include that rearrangement. In HSE06's charge −1 the added atom has displaced one of the stack's own, which leaves O186 as the interstitial. The place given is that one's, but the near atoms are centred on the added atom. In HSE06's charge −2 the added atom has pushed one of the stack's own over 2 Å away. The place given is the added atom's, and the trap may lie several Å from it. A cell of twice the area moves HSE06's energy of charge +2 by +0.18 eV, so the values aren't converged to better than that. In a cell of twice the area, charge −1 and −2 relaxed to other bonds, which is part of its change there.", "HSE06": 2.45, "HISS": 2.72, "TASK": 2.38, "r²SCAN": 1.88}, {"member": "in charge −1, 2.4 Å into the bixbyite In₂O₃ from interface 2, bixbyite In₂O₃(001) over amorphous Al₂O₃; in charge −2, 2.5 Å into the bixbyite In₂O₃ from interface 2, bixbyite In₂O₃(001) over amorphous Al₂O₃ (started beside O94)", "note": "In HSE06 these two charges are never the lowest together. A cell of twice the area moves HSE06's energy of charge +2 by +0.16 eV, so the values aren't converged to better than that.", "HSE06": 2.16, "HISS": 2.58, "TASK": 1.67, "r²SCAN": 1.57}, {"member": "in charge −1, 2.5 Å into the bixbyite In₂O₃ from interface 2, bixbyite In₂O₃(001) over amorphous Al₂O₃; in charge −2, 2.6 Å into the bixbyite In₂O₃ from interface 2, bixbyite In₂O₃(001) over amorphous Al₂O₃ (started beside O57)", "note": "In HSE06 these two charges are never the lowest together. In HSE06's charge −1 and −2 the added atom has displaced one of the stack's own, which leaves O78 as the interstitial. A cell of twice the area moves HSE06's energy of charge +2 by +0.22 eV, so the values aren't converged to better than that.", "HSE06": 1.97, "HISS": 2.4, "TASK": 1.38, "r²SCAN": 1.37}, {"member": "in charge −1, 2.6 Å into the bixbyite In₂O₃ from interface 2, bixbyite In₂O₃(001) over amorphous Al₂O₃; in charge −2, 2.6 Å into the bixbyite In₂O₃ from interface 2, bixbyite In₂O₃(001) over amorphous Al₂O₃ (started beside O220)", "note": "In HSE06 these two charges are never the lowest together. In charge +2 the atoms ended in different forms in HSE06 and r²SCAN, so part of their difference is one of structure. In HSE06's charge −1 and −2 the added atom has pushed one of the stack's own over 2 Å away. The place given is the added atom's, and the trap may lie several Å from it. A cell of twice the area moves HSE06's energy of charge +2 by +0.26 eV, so the values aren't converged to better than that.", "HSE06": 2.16, "HISS": 2.56, "TASK": 1.7, "r²SCAN": 1.58}]}, {"quantity": "the formation energy of charge −1, in eV, with atoms exchanged with their elements and the Fermi level at the valence edge of bixbyite In₂O₃"}, {"quantity": "the formation energy of charge +2, in eV, with atoms exchanged with their elements and the Fermi level at the valence edge of bixbyite In₂O₃"}, {"quantity": "the level +1/0, in eV over the valence edge of bixbyite In₂O₃", "methods_and_checks": ["Plane-wave PAW DFT, with waves that fade out about a cutoff of 510 eV and end at 561, the one k-point (¼, ¼, ¼) and 0.01 eV of Gaussian smearing. The meta-GGA r²SCAN and the screened hybrid HSE06 each relaxed all the atoms, at a fixed lattice. Each cell is a periodic stack of 200 to 350 atoms or so, and a charge's images are corrected for in a model of layered dielectrics. Each charge has the lowest form that a search found near that site with the charge kept at the defect. Where a level lies outside the stack's gap, one of its charges is only metastable, and may lie several eV over a form that gives its carrier to the bands. A layer's band edges are calculated apart, in the same functional on a k-mesh, and lined up by the potential at its inner atoms. They are the bulk material's, and lack a thin layer's confinement, though a monolayer's are those of the lone sheet. A crystal's have r²SCAN's shift from spin–orbit coupling, which nothing else has, and a glass's lie in the tails of its bands. Against 10 measured levels of dangling bonds at Si and SiC under SiO₂, HSE06 was 0.58 eV off on average (28% of the gap). That failed our check, as it did no better between like cases than predicting no change. On Si its +1/0 levels were on average 0.31 eV too low (28%), and its 0/−1 levels 0.13 eV too high (12%). On SiC those of a C adatom over a second-layer C, which may not be the measured centre, were 2.01 eV too high (62%). Against 46 measured levels of main-group defects in bulk crystals, placed in the middle of such stacks' channels, HSE06 gave a value for 43, and was 0.13 eV off on average (7% of the gap). That missed our marks, but beat predicting no change between like cases. Against 24 measured levels of transition metals placed likewise, HSE06 was 0.18 eV off on average (13% of the gap). That passed our check. Against 9 measured levels in insulators, which are less surely assigned, HSE06 gave a value for 7, and was 0.54 eV off on average (8% of the insulator's calculated gap), mostly too low. That missed our marks, but beat predicting no change between like cases. Against 36 measured valence offsets at insulators, HSE06 was 0.73 eV off on average (36% of their size), mostly too low. That missed our marks, but beat predicting no change between like cases. HSE06's isotropic hyperfine couplings were a median of 22% from 9 measured ones. That missed our marks, but beat predicting no change between like cases. On amorphous Al₂O₃ on bixbyite In₂O₃(001): The disorder of so small a cell leaves a built-in field of about 0.5 V/nm in the film, in HSE06, which shifts its levels with depth."], "members": [{"member": "in charge +1, 2.4 Å into the bixbyite In₂O₃ from interface 2, bixbyite In₂O₃(001) over amorphous Al₂O₃; in charge 0, 0.4 Å into the amorphous Al₂O₃ from interface 2, bixbyite In₂O₃(001) over amorphous Al₂O₃ (started beside O177)", "note": "In HSE06's charge +1 and 0 the added atom has displaced one of the stack's own, which leaves O177 or O111 as the interstitial. In HSE06's charge +2 and −1 the added atom has pushed one of the stack's own over 2 Å away. The place given is the added atom's, and the trap may lie several Å from it. ", "HSE06": 1.06, "HISS": 1.59, "TASK": 0.1, "r²SCAN": 0.34}, {"member": "in charge +1, 7.5 Å into the bixbyite In₂O₃ from interface 2, bixbyite In₂O₃(001) over amorphous Al₂O₃; in charge 0, 7.5 Å into the bixbyite In₂O₃ from interface 1, bixbyite In₂O₃(001) under amorphous Al₂O₃ (started beside O57)", "note": "In HSE06's charge −1 and −2 the added atom has displaced one of the stack's own, which leaves O78 as the interstitial. A cell of twice the area moves HSE06's energy of charge +2 by +0.22 eV, so the values aren't converged to better than that.", "HSE06": 1.12, "HISS": 1.53, "TASK": 0.43}], "agreement": {"margin": 0.05, "HISS against HSE06": {"on_each_member's_sign": {"agree": 2, "disagree": 0}, "on_each_pair's_order": {"agree": 0, "disagree": 1}, "mean_difference": 0.47, "mean_absolute_difference_as_percent_of_the_mean_size": 43.1, "mean_absolute_difference_in_changes_between_members_as_percent_of_their_mean_size": 200.0}, "TASK against HSE06": {"on_each_member's_sign": {"agree": 2, "disagree": 0}, "on_each_pair's_order": {"agree": 1, "disagree": 0}, "mean_difference": -0.825, "mean_absolute_difference_as_percent_of_the_mean_size": 75.7, "mean_absolute_difference_in_changes_between_members_as_percent_of_their_mean_size": 450.0}}}, {"quantity": "the level +2/+1, in eV over the valence edge of bixbyite In₂O₃", "methods_and_checks": ["Plane-wave PAW DFT, with waves that fade out about a cutoff of 510 eV and end at 561, the one k-point (¼, ¼, ¼) and 0.01 eV of Gaussian smearing. The meta-GGA r²SCAN and the screened hybrid HSE06 each relaxed all the atoms, at a fixed lattice. Each cell is a periodic stack of 200 to 350 atoms or so, and a charge's images are corrected for in a model of layered dielectrics. Each charge has the lowest form that a search found near that site with the charge kept at the defect. Where a level lies outside the stack's gap, one of its charges is only metastable, and may lie several eV over a form that gives its carrier to the bands. A layer's band edges are calculated apart, in the same functional on a k-mesh, and lined up by the potential at its inner atoms. They are the bulk material's, and lack a thin layer's confinement, though a monolayer's are those of the lone sheet. A crystal's have r²SCAN's shift from spin–orbit coupling, which nothing else has, and a glass's lie in the tails of its bands. Against 10 measured levels of dangling bonds at Si and SiC under SiO₂, HSE06 was 0.58 eV off on average (28% of the gap). That failed our check, as it did no better between like cases than predicting no change. On Si its +1/0 levels were on average 0.31 eV too low (28%), and its 0/−1 levels 0.13 eV too high (12%). On SiC those of a C adatom over a second-layer C, which may not be the measured centre, were 2.01 eV too high (62%). Against 46 measured levels of main-group defects in bulk crystals, placed in the middle of such stacks' channels, HSE06 gave a value for 43, and was 0.13 eV off on average (7% of the gap). That missed our marks, but beat predicting no change between like cases. Against 24 measured levels of transition metals placed likewise, HSE06 was 0.18 eV off on average (13% of the gap). That passed our check. Against 9 measured levels in insulators, which are less surely assigned, HSE06 gave a value for 7, and was 0.54 eV off on average (8% of the insulator's calculated gap), mostly too low. That missed our marks, but beat predicting no change between like cases. Against 36 measured valence offsets at insulators, HSE06 was 0.73 eV off on average (36% of their size), mostly too low. That missed our marks, but beat predicting no change between like cases. HSE06's isotropic hyperfine couplings were a median of 22% from 9 measured ones. That missed our marks, but beat predicting no change between like cases. On amorphous Al₂O₃ on bixbyite In₂O₃(001): The disorder of so small a cell leaves a built-in field of about 0.5 V/nm in the film, in HSE06, which shifts its levels with depth."], "members": [{"member": "in charge +2, 0.1 Å into the amorphous Al₂O₃ from interface 2, bixbyite In₂O₃(001) over amorphous Al₂O₃; in charge +1, 2.4 Å into the bixbyite In₂O₃ from interface 2, bixbyite In₂O₃(001) over amorphous Al₂O₃ (started beside O177)", "note": "In HSE06's charge +1 and 0 the added atom has displaced one of the stack's own, which leaves O177 or O111 as the interstitial. In HSE06's charge +2 and −1 the added atom has pushed one of the stack's own over 2 Å away. The place given is the added atom's, and the trap may lie several Å from it. ", "HSE06": 0.48, "HISS": 0.87, "TASK": -0.72}, {"member": "in charge +2, 6.7 Å into the bixbyite In₂O₃ from interface 2, bixbyite In₂O₃(001) over amorphous Al₂O₃; in charge +1, 7.5 Å into the bixbyite In₂O₃ from interface 2, bixbyite In₂O₃(001) over amorphous Al₂O₃ (started beside O57)", "note": "In HSE06's charge −1 and −2 the added atom has displaced one of the stack's own, which leaves O78 as the interstitial. A cell of twice the area moves HSE06's energy of charge +2 by +0.22 eV, so the values aren't converged to better than that.", "HSE06": 0.97, "HISS": 1.44, "TASK": -0.11}], "agreement": {"margin": 0.05, "HISS against HSE06": {"on_each_member's_sign": {"agree": 2, "disagree": 0}, "on_each_pair's_order": {"agree": 1, "disagree": 0}, "mean_difference": 0.43, "mean_absolute_difference_as_percent_of_the_mean_size": 59.3, "mean_absolute_difference_in_changes_between_members_as_percent_of_their_mean_size": 16.3}, "TASK against HSE06": {"on_each_member's_sign": {"agree": 0, "disagree": 2}, "on_each_pair's_order": {"agree": 1, "disagree": 0}, "mean_difference": -1.14, "mean_absolute_difference_as_percent_of_the_mean_size": 157.2, "mean_absolute_difference_in_changes_between_members_as_percent_of_their_mean_size": 24.5}}}, {"quantity": "the formation energy of charge +1, in eV, with atoms exchanged with their elements and the Fermi level at the valence edge of bixbyite In₂O₃"}]}